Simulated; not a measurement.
{"formula": "Rb3PaGe2Se6", "space_group": "C2/m", "property": "relaxed structure and formation energy", "method": {"name": "r²SCAN+rVV10", "program": "dft", "known_error": "On compounds of Pa to Cm in our tests, with or without rVV10, it missed over 50 measured formation enthalpies by 0.07 to 0.08 eV per atom and 147 volumes by 2.2% on average. Its competing phases and elements may have used any of our builds. Put on one zero, their energies agreed within 0.13 meV per atom in nine of ten, but about one magnetic run in fifty ended in another state."}, "notes": ["A learned potential took the relaxation's first steps, and DFT finished it. No distortion of lower symmetry was looked for, except any that an order of spins or orbitals brings, so the crystal may be unstable against one.", "The values with spin–orbit coupling rest on a further run, with no atom moved. All the others leave it out. With Pa to Cm we haven't tested the coupling's effect on the formation energy against measurement, and it can differ much between functionals and between programs.", "The hull is built from a list of measured and predicted phases of these elements, in the same method. Most of those were relaxed by a learned potential and then loosely by DFT, which in a few left the potential's cell as it was.", "In our tests the cohesive energies of Th to Cm missed by up to 1 eV per atom.", "A label such as Rb1 counts that element's sites, in the structure's order.", "Our list of phases has no other structure of this formula, so none was compared.", "Few compounds of Pa have been made, so a missing competing phase is likelier than usual.", "Protactinium has no stable isotope, so this crystal is radioactive.", "The gap in r²SCAN+rVV10 is typically 20 to 30% too narrow, by our tests.", "With spin–orbit coupling a gap in r²SCAN+rVV10 is usually too narrow, so it needn't be nearer the real one than the gap without."], "values": {"formation_energy_eV_per_atom": -1.12, "energy_above_hull_meV_per_atom": 58, "cohesive_energy_eV_per_atom": 3.93, "band_gap_eV": 1.35, "gap_is_direct": false, "least_direct_gap_eV": 1.37, "density_g_per_cm3": 5.2, "volume_Å3_per_atom": 29.46, "magnetic_order": "none", "formation_energy_with_spin_orbit_eV_per_atom": -1.126, "band_gap_with_spin_orbit_eV": 1.17, "least_direct_gap_with_spin_orbit_eV": 1.26, "dimensions_of_bonding": 3, "is_polar": false, "nearest_neighbours_Å": {"Pa–Se": 2.79, "Ge–Se": 2.86, "Rb–Se": 3.39}, "neighbours": {"Rb1": "6 Se (4 at 3.39 and 2 at 3.44 Å) [RbSe₆ octahedron, angles 74 to 106°]", "Rb2": "6 Se (2 at 3.39, 2 at 3.41 and 2 at 3.42 Å) [RbSe₆ octahedron, angles 74 to 105°]", "Pa": "6 Se at 2.79 Å [PaSe₆ octahedron, angles 86 to 94°]", "Ge": "6 Se at 2.86 Å [GeSe₆ octahedron, angles 83 to 96°]", "Se1": "1 Pa at 2.79 Å, 2 Ge at 2.86 Å and 3 Rb (2 at 3.42 and 1 at 3.44 Å)", "Se2": "1 Pa at 2.79 Å, 2 Ge at 2.86 Å and 3 Rb (2 at 3.39 and 1 at 3.41 Å)"}, "lowest_mixture_of_other_formulas": [{"formula": "Rb2GeSe3", "space_group": "C2/m", "share_of_atoms": 0.5, "formation_energy_eV_per_atom": -1.026, "structure_is_from": "the Materials Project"}, {"formula": "RbPaSe3", "space_group": "Cmcm", "share_of_atoms": 0.417, "formation_energy_eV_per_atom": -1.597, "structure_is_from": "our own calculations"}, {"formula": "Ge", "share_of_atoms": 0.083}], "energy_above_that_mixture_meV_per_atom": 58}, "structure": {"cell": {"a": 7.257, "b": 12.557, "c": 8.122, "beta": 107.22}, "sites": [["Rb", "2a", 0, 0, 0], ["Rb", "4g", 0, 0.3278, 0], ["Pa", "2d", 0, 0.5, 0.5], ["Ge", "4h", 0, 0.1659, 0.5], ["Se", "4i", 0.2387, 0, 0.6924], ["Se", "8j", 0.2261, 0.3371, 0.6901]], "relaxed_in": "r²SCAN+rVV10", "before_relaxation": {"source": "a calculated one from the Alexandria database", "space_group": "C2/m", "cell": {"a": 7.364, "b": 12.745, "c": 8.217, "beta": 107.29}, "sites": [["Rb", "2a", 0, 0, 0], ["Rb", "4g", 0, 0.3283, 0], ["Pa", "2d", 0, 0.5, 0.5], ["Ge", "4h", 0, 0.1658, 0.5], ["Se", "4i", 0.2394, 0, 0.6897], ["Se", "8j", 0.2246, 0.338, 0.6881]]}}, "notes_on_the_results": {"notes": ["Through its 6 Se, Pa shares edges with 6 Ge. Through its 6 Se, Ge shares edges with 3 Pa and 3 Ge. That count leaves out Rb.", "The formation energy is relative to bcc Rb, tetragonal Pa, diamond Ge and trigonal Se.", "No moments survive from a start with parallel spins.", "The band gap is indirect, from the zone-boundary point k = (0, 0, 0.5) to the zone-boundary point k = (0, 1, 0.5). The least direct gap lies at the zone-boundary point k = (0, 0, 0.5). Here k is in the reciprocal axes of the conventional cell."]}, "run_times": {"relaxation_and_ground_state": ["The learned potential PET-MAD, first guess at the structure, which DFT may not use (12 atoms): 11 s on 4 vCPUs (AMD EPYC).", "r²SCAN+rVV10 single point, 2 runs (12 atoms): 14 s (3×3×3 k-mesh) and 30 s (24 k-points, spin-polarised) on 4 vCPUs (Intel Xeon).", "r²SCAN+rVV10 relaxation, 2 runs (12 atoms): 11 s (24 k-points, 6 steps) and 11 s (5×5×5 k-mesh, 2 steps) on 16 vCPUs (Intel Xeon).", "r²SCAN+rVV10 single point with band energies, 2 runs (12 atoms, 24 k-points): 9 s (bands at 37 k-points) and 11 s (bands at 77 k-points) on 16 vCPUs (Intel Xeon).", "r²SCAN+rVV10+SOC single point with band energies, 2 runs (12 atoms, 3×3×3 k-mesh): 13 s (with a search for the band edges over many further k-points) and 19 s (bands at 10 k-points) on 16 vCPUs (Intel Xeon).", "Together these used 23 vCPU-minutes."]}}